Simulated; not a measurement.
{"formula": "Y3RuAu2", "space_group": "P4/mmm", "property": "Mössbauer parameters", "of": {"nucleus": "99Ru"}, "method": {"name": "r²SCAN", "program": "dft", "known_error": "In our tests its isomer shifts missed 11 measured ones by 0.06 mm/s on average, of a range of 1.9."}, "notes": ["The parameters are for atoms at rest. Velocities are for the γ ray of 89.4 keV. The coupling is eQVzz, for the excited level's tabulated quadrupole moment Q of +231 mb (Stone, IAEA, INDC(NDS)-0833, 2021).", "The isomer shift is against Ru metal, from the density at the nucleus by a straight line that is fitted to the measured shifts of 11 sites. Four of those are complex ions, which we calculated in salts of our own choice. We haven't compared this nucleus's calculated couplings with measured ones.", "Spin–orbit coupling is left out, which can move the gradients at and beside Au. In our tests it moved some heavy elements' by next to nothing, and Bi's in Bi₂Se₃ by over half."], "caution": "Some of these results are doubtful; see the notes after them.", "values": {"sites": {"Ru": {"isomer_shift_mm_per_s": -0.16, "quadrupole_coupling_mm_per_s": 0.2, "Vzz_1e21_V_per_m2": 2.61, "asymmetry": 0, "Vzz_axis": "along c"}}}, "structure": {"cell": {"a": 3.492, "c": 10.752}, "sites": [["Y", "1a", 0, 0, 0], ["Y", "2g", 0, 0, 0.3466], ["Ru", "1d", 0.5, 0.5, 0.5], ["Au", "2h", 0.5, 0.5, 0.1722]], "relaxed_in": "r²SCAN", "starting_structure": "a calculated one from the Alexandria database"}, "ground_state": {"method": "r²SCAN", "program": "dft", "energy_above_hull_meV_per_atom": 19, "magnetic_order": "none"}, "notes_on_the_results": {"notes": ["At Ru, a coarser mesh of k-points changes the quadrupole coupling by 0.01 mm/s.", "By Löwdin's projections, Ru's d orbitals hold 7.54 electrons, and dxy + dx²−y² − (dxz + dyz)/2 − dz² is −0.10, with z along the axis of Vzz. These counts move charge from anions to cations, so they compare only between sites with like neighbours, and to about 0.03 electron. A positive imbalance makes Vzz more positive, but uneven p orbitals, which aren't counted, often outweigh it."]}, "run_times": {"this_property": ["r²SCAN single point with electric field gradients (6 atoms, 2,890 k-points): 11 s on 16 vCPUs (AMD EPYC).", "r²SCAN single point with electric field gradients (6 atoms, 1,352 k-points): 18 s on 4 vCPUs (AMD EPYC).", "r²SCAN single point (6 atoms, 726 k-points): 18 s on 4 vCPUs (AMD EPYC).", "Together these used 5.3 vCPU-minutes."]}}